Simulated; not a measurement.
{"formula": "BiScO3", "space_group": "R3m", "property": "relaxed structure and formation energy", "method": {"name": "r²SCAN", "program": "dft", "known_error": "On oxides and halides in our tests, it missed measured formation enthalpies by 0.07 eV per atom and volumes by 1% on average. Its competing phases and elements may have used any of our builds. Put on one zero, their energies agreed within 0.13 meV per atom in nine of ten, but about one magnetic run in fifty ended in another state."}, "notes": ["A learned potential took the relaxation's first steps, and DFT finished it. No distortion of lower symmetry was looked for, except any that an order of spins or orbitals brings, so the crystal may be unstable against one.", "The values with spin–orbit coupling rest on a further run, with no atom moved. All the others leave it out. In our tests on four compounds of Pb, formation energies lay 0.12 eV per atom below measured enthalpies on average without the coupling, and 0.03 below with it.", "The hull is built from a list of measured and predicted phases of these elements, in the same method. Most of those were relaxed by a learned potential and then loosely by DFT, which in a few left the potential's cell as it was.", "In our tests the cohesive energies of 22 transition metals missed by 0.4 eV per atom on average, and a compound carries its elements' errors in proportion.", "Without spin–orbit coupling, which lowers free atoms of Tl, Pb, Bi and Po, the cohesive energy is too high.", "The formation energy is relative to rhombohedral Bi, hcp Sc (ferromagnetic in r²SCAN, unlike the real metal; the moments lower that metal by about 40 meV per Sc atom) and O₂ molecules.", "With spin–orbit coupling a gap in r²SCAN is usually too narrow, so it needn't be nearer the real one than the gap without."], "structure": {"cell": {"a": 5.847, "c": 7.436}, "sites": [["Bi", "3a", 0, 0, 0], ["Sc", "3a", 0, 0, 0.4091], ["O", "9b", 0.1545, 0.8455, 0.198]], "relaxed_in": "r²SCAN", "before_relaxation": {"source": "a calculated one from the Open Quantum Materials Database", "space_group": "R3m", "cell": {"a": 5.821, "c": 7.359}, "sites": [["Bi", "3a", 0, 0, 0], ["Sc", "3a", 0, 0, 0.4167], ["O", "9b", 0.1548, 0.8452, 0.2074]]}}, "values": {"formation_energy_eV_per_atom": -2.524, "energy_above_hull_meV_per_atom": 47, "cohesive_energy_eV_per_atom": 5.49, "band_gap_eV": 3.41, "gap_is_direct": false, "least_direct_gap_eV": 3.94, "density_g_per_cm3": 6.83, "volume_Å3_per_atom": 14.68, "magnetic_order": "none", "formation_energy_with_spin_orbit_eV_per_atom": -2.443, "band_gap_with_spin_orbit_eV": 3.17, "least_direct_gap_with_spin_orbit_eV": 3.66, "dimensions_of_bonding": 3, "is_polar": true, "nearest_neighbours_Å": {"Sc–O": 2.03, "Bi–O": 2.15}, "neighbours": {"Bi": "3 O at 2.15 Å [BiO₃ trigonal pyramid]", "Sc": "6 O (3 at 2.03 and 3 at 2.22 Å) [ScO₆ octahedron, angles 75 to 101°]", "O": "2 Sc at 2.03 and 2.22 Å and 1 Bi at 2.15 Å"}, "shortest_distances_of_other_pairs_Å": {"Bi–Sc": 3.04}, "lowest_mixture_of_other_formulas": [{"formula": "Bi2O3", "space_group": "P2_1/c", "share_of_atoms": 0.5, "formation_energy_eV_per_atom": -1.284, "structure_is_from": "the Materials Project"}, {"formula": "Sc2O3", "space_group": "Ia-3", "share_of_atoms": 0.5, "formation_energy_eV_per_atom": -3.857, "structure_is_from": "the Materials Project"}], "energy_above_that_mixture_meV_per_atom": 47}, "measured": ["Measured on ScBiO3 (C2): volume 13.73 Å³/atom (diffraction)."], "notes_on_the_results": {"notes": ["Through its 3 O, Bi shares a face with 1 Sc, and corners with 3 Sc. Through its 6 O, Sc shares a face with 1 Bi, and corners with 3 Bi and 6 Sc (Sc–O–Sc 162°).", "Another structure of this formula, one from the Materials Project in space group C2/c, lies 22 meV per atom below the crystal. That structure has a formation energy of −2.545 eV per atom and 13.8 Å³ per atom, and is listed with 20 atoms in its primitive cell. On its own mesh of k-points, that structure's gap is 3.2 eV in r²SCAN.", "No moments survive from a start with parallel spins.", "The band gap is indirect, from the zone-boundary point k = (0, 0, 1.5) to the zone-boundary point k = (0.5, 0, 0.5). The least direct gap lies at a point near k = (0.48, 0.04, 0.5). Here k is in the reciprocal axes of the conventional cell.", "Without spin–orbit coupling, a wide gap in r²SCAN of an oxide of Bi is typically within about 10% of the measured edge of absorption."]}, "run_times": {"relaxation_and_ground_state": ["The learned potential PET-MAD, first guess at the structure, which DFT may not use (5 atoms): 19 s on 4 vCPUs (AMD EPYC).", "r²SCAN single point, 3 runs (5 atoms): from 4 s (108 k-points) to 7 s (9×9×9 k-mesh) on 4 vCPUs (AMD EPYC), summing to 17 s.", "r²SCAN relaxation (5 atoms, 128 k-points, 6 steps): 8 s on 4 vCPUs (AMD EPYC).", "r²SCAN single point with band energies, 3 runs (5 atoms, 128 k-points): from 6 s (bands at 16 k-points) to 8 s (bands at 102 k-points) on 4 vCPUs (AMD EPYC), summing to 20 s.", "r²SCAN+SOC single point with band energies (5 atoms, 108 k-points, bands at 11 k-points): 8 s on 4 vCPUs (AMD EPYC).", "r²SCAN+SOC single point with band energies (5 atoms, 108 k-points, with a search for the band edges over many further k-points): 5 s on 16 vCPUs (AMD EPYC).", "Together these used 6.1 vCPU-minutes."]}}